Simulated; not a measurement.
{"formula": "LaPdAl3", "space_group": "I-4m2", "property": "plasma frequency and Fermi velocity", "method": {"name": "r²SCAN", "program": "The DFT code and BoltzTraP2 26.3.1", "known_error": "In our tests on 28 metals, its plasma frequencies missed the measured ones by 13% in the median and were mostly too high, most of all in the magnets Fe and FeSn, at 1.7 and 2.6 times the measured."}, "notes": ["BoltzTraP2 interpolated the bands from 180 irreducible k-points. The sums over the Fermi surface are at 300 K, without spin–orbit coupling. The plasma frequency is Drude's, unscreened. All electrons are taken to have one mean free path λ, which isn't calculated. Correlations that make electrons heavier are left out."], "structure": {"cell": {"a": 4.314, "c": 10.943}, "sites": [["La", "2a", 0, 0, 0], ["Pd", "2c", 0, 0.5, 0.25], ["Al", "2d", 0, 0.5, 0.75], ["Al", "4e", 0, 0, 0.3802]], "relaxed_in": "r²SCAN", "starting_structure": "a guess, made by putting other elements into another crystal's structure, and relaxing or resizing it with learned potentials"}, "values": {"plasma_frequency_eV": 4.61, "rms_fermi_velocity_1e5_m_per_s": 6.15, "resistivity_times_mean_free_path_1e-16_ohm_m2": 15.1, "lowest_plasma_frequency_eV": 4.51, "highest_plasma_frequency_eV": 4.79, "resistivity_times_mean_free_path_along_best_axis_1e-16_ohm_m2": 13.1, "resistivity_times_mean_free_path_along_worst_axis_1e-16_ohm_m2": 16.4}, "ground_state": {"method": "r²SCAN", "program": "dft", "energy_above_hull_meV_per_atom": 75, "magnetic_order": "none"}, "notes_on_the_results": {"notes": ["The plasma frequency is 4.51 eV in the ab plane and 4.79 along c, with a root mean square of 4.61. On their own k-mesh, these sums have 0.44 states per eV and atom at the Fermi level.", "The resistivity times λ is 16.4 × 10⁻¹⁶ Ω m² in the ab plane and 13.1 along c, with a harmonic mean of 15.1.", "The remaining notes are on the crystal's structure and ground state.", "The crystal lies 75 meV per atom above another structure of this formula, one from Alexandria in space group I4mm."]}, "run_times": {"this_property": ["r²SCAN single point with band energies, 3 runs (5 atoms, 512 k-points): from 14 s (bands at 89 k-points) to 25 s (bands at 320 k-points) on 4 vCPUs (Intel Xeon), summing to 58 s.", "BoltzTraP2, band interpolation and Boltzmann transport, 2 runs (5 atoms, 4 bands): 6 s (89 irreducible k-points) and 6 s (180 irreducible k-points) on 4 vCPUs (AMD EPYC).", "Together these used 4.7 vCPU-minutes."]}}